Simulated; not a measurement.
{"formula": "MnIr3Zn2", "space_group": "Cmmm", "property": "altermagnetism and spin splitting", "method": {"name": "r²SCAN", "program": "dft", "known_error": "Its classing of a given order agreed with a second analysis for all 137 antiferromagnets in our tests, so it is as sure as the calculated order and structure."}, "notes": ["The values leave out spin–orbit coupling.", "The remaining notes are on the crystal's structure and ground state.", "r²SCAN can give a metal moments that are too large, or that the real one lacks, and can choose the wrong order."], "values": {"is_altermagnet": false, "largest_spin_moment_within_a_sphere_μB": 3.34}, "structure": {"cell": {"a": 4.255, "b": 12.753, "c": 5.983}, "sites": [["Mn", "4i", 0, 0.1647, 0], ["Ir", "4k", 0, 0, 0.2488], ["Ir", "8n", 0, 0.3315, 0.2478], ["Zn", "2b", 0.5, 0, 0], ["Zn", "2c", 0.5, 0, 0.5], ["Zn", "4j", 0, 0.1664, 0.5]], "relaxed_in": "r²SCAN", "starting_structure": "a calculated one from the Alexandria database"}, "ground_state": {"method": "r²SCAN", "program": "dft", "energy_above_hull_meV_per_atom": 25, "magnetic_order": "antiferromagnetic"}, "notes_on_the_results": {"notes": ["In the calculated order, spins are parallel out to 3.04 Å, and opposed in all of the Mn–Mn pairs at 4.20 Å and in none at 4.26 Å. The real crystal's pattern can be another.", "It isn't an altermagnet, since a translation takes one spin's atoms to the other's, which makes the two spins' bands the same at every k-point. None of the orders that were searched is one."]}}